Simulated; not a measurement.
{"formula": "Ba2Pd4InSb3", "space_group": "P-4m2", "property": "electric field gradients and quadrupole couplings", "method": {"name": "r²SCAN", "program": "our DFT code", "known_error": "In our tests on 74 crystals, 83 quadrupole couplings of various elements lay typically 10% from the measured ones, and within 25% four times in five, though small ones can be far off."}, "notes": ["The gradients are for atoms at rest. Vzz is the tensor's principal value of largest size. A coupling is the size of eQVzz/h, for the isotope's tabulated quadrupole moment Q (Stone, IAEA, INDC(NDS)-0833, 2021). A site's number counts its element's sites in the structure's order.", "Spin–orbit coupling is left out, which can move the gradients at and beside In and Sb. In our tests it moved some heavy elements' by next to nothing, and Bi's in Bi₂Se₃ by over half."], "caution": "Some of these results are doubtful; see the notes after them.", "structure": {"cell": {"a": 4.739, "c": 10.871}, "sites": [["Ba", "2g", 0, 0.5, 0.2432], ["Pd", "1a", 0, 0, 0], ["Pd", "1b", 0.5, 0.5, 0], ["Pd", "2g", 0, 0.5, 0.6274], ["In", "1c", 0.5, 0.5, 0.5], ["Sb", "1d", 0, 0, 0.5], ["Sb", "2g", 0, 0.5, 0.8775]], "relaxed_in": "r²SCAN", "starting_structure": "a calculated one from the Alexandria database"}, "values": {"sites": {"Ba": {"Vzz_1e21_V_per_m2": 2.29, "asymmetry": 0.56, "isotope": "137Ba", "quadrupole_coupling_size_MHz": 13.1, "highest_NQR_line_MHz": 6.88}, "Pd1": {"Vzz_1e21_V_per_m2": 2.58, "asymmetry": 0.0, "isotope": "105Pd", "quadrupole_coupling_size_MHz": 41.1, "highest_NQR_line_MHz": 12.3}, "Pd2": {"Vzz_1e21_V_per_m2": 1.92, "asymmetry": 0.0, "isotope": "105Pd", "quadrupole_coupling_size_MHz": 30.7, "highest_NQR_line_MHz": 9.21}, "Pd3": {"Vzz_1e21_V_per_m2": 5.74, "asymmetry": 0.07, "isotope": "105Pd", "quadrupole_coupling_size_MHz": 91.7, "highest_NQR_line_MHz": 27.5}, "In": {"Vzz_1e21_V_per_m2": -4.37, "asymmetry": 0.0, "isotope": "115In", "quadrupole_coupling_size_MHz": 81.5, "highest_NQR_line_MHz": 13.6}, "Sb1": {"Vzz_1e21_V_per_m2": -16.8, "asymmetry": 0.0, "Vzz_axis": "along c", "isotope": "121Sb", "quadrupole_coupling_size_MHz": 221, "highest_NQR_line_MHz": 66.2}, "Sb2": {"Vzz_1e21_V_per_m2": 4.87, "asymmetry": 0.74, "Vzz_axis": "along c (towards a neighbouring Pd)", "isotope": "121Sb", "quadrupole_coupling_size_MHz": 63.9, "highest_NQR_line_MHz": 17.6}}}, "ground_state": {"method": "r²SCAN", "program": "our DFT code", "energy_above_hull_meV_per_atom": 11, "magnetic_order": "none"}, "notes_on_the_results": {"notes": ["By Löwdin's projections, Sb1's p orbital along the axis of Vzz holds 1.25 electrons, and the two across it 1.07 each on average; Sb2's p orbital along the axis of Vzz holds 1.14 electrons, and the two across it 1.18 each on average. These counts move charge from anions to cations, so they compare only between sites with like neighbours, and to about 0.03 electron. In our tests an imbalance of under 0.2 electron followed the gradient poorly.", "The gradient at Pd1, Pd2 and Pd3 is what is left of large parts that cancel. In our repeats of gradients over 0.3 × 10²¹ V/m² that passed our other checks, our DFT code's and VASP's sizes differed by over a quarter at 3 of 36 sites of Pd and 12 of 55 of Pt.", "At Ba, Pd1, Pd2, Pd3 and In, a coarser mesh of k-points may change the gradient by up to a quarter, or by 0.04 × 10²¹ V/m² where it is small."]}, "run_times": {"this_property": ["Our DFT code, r²SCAN single point with electric field gradients, 2 runs (10 atoms): 19 s (768 k-points) and 37 s (1,620 k-points) on 16 vCPUs (AMD EPYC).", "Our DFT code, r²SCAN single point (10 atoms, 384 k-points): 46 s on 4 vCPUs (AMD EPYC).", "Together these used 18 vCPU-minutes."]}}